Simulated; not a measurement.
{"material": "amorphous SiO₂/largely crystalline HfO₂ with an oxide layer of 50% Ge and 50% Sr, at 3.6×10¹⁴ cations/cm²", "family": "thinner and thicker dipole layers between amorphous silica and largely crystalline hafnia", "design": {"dopant": "Sr", "codopant": "Ge", "share": 50, "cations": 4}, "added_cations_1e14_per_cm2": {"Ge": 1.81, "Sr": 1.81}, "method": "Learned potentials made this structure. NEP89 quenched the two films, and PET-MAD relaxed them, and then, with every mass set to 25 u, melted the middle of the stack at 5000 K, held it at 3200 K for 4.5 ps, cooled it to 1400 K in 9 ps and then to 100 K, and relaxed it. r²SCAN at 500 eV (PAW, Γ point, dipole correction) then relaxed it for up to 12 steps, towards 0.12 eV/Å. Atoms tagged 0 stayed where the potentials put them, and those tagged 2 moved as one body. The undoped stacks' and crystalline oxides' values were calculated beforehand in the DFT code, with the same PAW files. A threshold shift is the vacuum step of a blank, which is the same stack with a layer of HfO₂, less this stack's. The blank's layer has as many cations as this one. What HSE06 adds to the blank is taken from a blank with eight. No cell was tested for whether bonds still join the silica to the hafnia.", "check_against_measurements": "At this dose the method failed its check. With La, Al and Y, mean shifts from the blank were 0.165 V off, where predicting no shift gives 0.166, though the three came out in the measured order. From the stack with no layer, which wasn't the check's zero, they were 0.05 V off. The measured values were interpolated or scaled from other doses, and the other elements and quantities are unchecked at this one. No measured shift was compared for Ge. Measured with Sr alone, in other stacks: the most negative of five caps of unknown dose (Kirsch et al., Applied Physics Letters, 2008), whose shifts were 0.25 to 0.6 V in size (Sivasubramani et al., VLSI Symposium 2007).", "limits": "There is no silicon channel, gate metal or fixed charge, and the layer was put at the interface by hand. The potentials have no explicit long-range electrostatics. PET-MAD's energies favour large dipoles more than r²SCAN's do, so it probably exaggerates differences between layers. The slab's free faces can set its gap. The melt's height is fixed by an assumed volume for each oxide, which the added thickness mostly repeats.", "note": "This is one small glass. Its step scatters from glass to glass by 0.6 to 1.2 V, depending on the layer, so only the mean of many is a prediction. A state's shares are as the DFT code divides it among the atoms, and another division would give other shares.", "zero_of_the_shifts": "The blank only adds HfO₂ to HfO₂, which should shift nothing, yet its vacuum step lies 0.21 ± 0.05 V from that of the stack with no layer, for an unknown cause. So the zero of these shifts is unsure by about that much, and those from the blank were mostly more negative than the measured ones.", "threshold_shift_of_all_cells_V": {"mean": -0.44, "standard_error": 0.072, "cells": 128, "mean_from_the_stack_with_no_layer": -0.226}, "r2SCAN": {"vacuum_step_hafnia_less_silica_eV": -1.405, "slab_gap_eV": 4.395, "highest_filled_state_shares": {"Si": 0.0, "O": 0.93, "Hf": 0.06, "Sr": 0.01, "Ge": 0.0}, "lowest_empty_state_shares": {"Si": 0.0, "O": 0.4, "Hf": 0.59, "Sr": 0.0, "Ge": 0.01}, "threshold_shift_V": 0.145, "largest_force_left_eV_per_angstrom": 0.108, "dopants": {"Ge": {"effective_coordination_number": 3.96, "oxygen_bond_angstrom": 1.758, "share_of_its_oxygens_on_Si": 0.38, "share_of_its_oxygens_on_Hf": 0.62}, "Sr": {"effective_coordination_number": 4.98, "oxygen_bond_angstrom": 2.508, "share_of_its_oxygens_on_Si": 0.3, "share_of_its_oxygens_on_Hf": 0.9}}, "Si_O_Si_bridges": 44, "oxygens_on_one_Si": 8, "O_O_bonds": 0}, "structure_from_the_learned_potentials": {"cell_angstrom": [10.5, 10.5, 28.0], "elements": "Si O Si O O O O O O Si O O O O Si Si O Si O Si O O O O Si O Si Si O O Si O O Si Si Si O O O Si O Si O O O Si Si Si Si O O O O O O O O O O O Si Si O O Si O O Si O O O O O O O Hf Hf O O Hf O O O Hf O O Hf O Hf O O Hf O Hf O O Hf Hf O O Hf O O Hf O O O O Hf Hf Hf O O O O O Hf O Hf O O O O O O O O Hf Hf O O O Hf Hf Hf O O O O O O Hf Hf O O O O O O Sr Ge Sr O Ge", "tags": "0001010000110101000111100111100111110110010100100001100100011101111000111121211111212121212121111122121121212222111221222221121112212212122212221111111111", "positions_angstrom": [[9.522, 5.212, 6.512], [1.116, 10.161, 7.723], [8.882, 2.516, 6.506], [2.122, 9.822, 11.961], [2.77, 6.05, 5.68], [9.636, 6.113, 12.399], [8.828, 3.955, 5.729], [6.67, 3.954, 9.079], [2.35, 8.626, 5.798], [1.227, 9.735, 6.133], [9.401, 8.697, 12.275], [7.154, 5.15, 11.859], [7.623, 1.512, 6.239], [4.62, 8.281, 10.182], [9.323, 7.994, 6.452], [3.412, 4.424, 9.329], [2.025, 3.406, 5.418], [4.542, 7.228, 8.963], [2.175, 1.933, 7.468], [2.992, 0.474, 11.243], [8.699, 3.08, 12.677], [0.131, 1.21, 9.313], [2.474, 1.883, 11.751], [5.944, 7.46, 8.144], [6.15, 8.318, 6.764], [4.558, 0.084, 11.497], [0.025, 7.488, 12.122], [9.8, 7.753, 9.549], [2.8, 0.489, 9.636], [8.635, 5.38, 7.88], [1.447, 2.0, 6.011], [8.422, 0.41, 10.845], [6.373, 2.348, 10.99], [8.159, 9.749, 11.98], [8.572, 5.671, 11.225], [2.252, 3.441, 12.111], [1.71, 0.561, 5.29], [4.269, 3.067, 9.496], [6.684, 9.022, 11.781], [3.375, 7.465, 6.248], [9.518, 6.581, 5.67], [9.103, 0.548, 14.495], [7.717, 8.217, 6.345], [4.315, 5.75, 9.57], [3.365, 7.484, 7.874], [2.111, 4.739, 6.394], [2.583, 8.796, 13.154], [8.258, 4.146, 8.855], [6.875, 0.624, 7.405], [3.033, 4.495, 7.689], [9.944, 7.774, 7.958], [8.396, 1.9, 15.098], [3.239, 2.036, 16.263], [5.924, 9.937, 6.857], [8.842, 2.826, 8.104], [9.876, 9.317, 9.784], [4.935, 7.755, 5.793], [0.576, 4.932, 6.892], [10.242, 9.147, 5.764], [0.498, 7.268, 10.552], [9.27, 0.242, 9.444], [5.814, 2.666, 9.509], [5.98, 1.523, 8.397], [1.345, 7.677, 13.052], [5.062, 9.019, 11.553], [9.018, 4.416, 10.259], [8.49, 6.959, 10.181], [1.67, 0.915, 8.621], [10.326, 1.927, 6.134], [8.086, 10.448, 8.25], [2.434, 4.287, 10.673], [4.151, 8.331, 12.744], [8.049, 0.08, 13.36], [6.718, 6.477, 17.021], [1.391, 4.743, 22.705], [8.188, 0.056, 17.306], [8.396, 6.188, 21.175], [8.492, 3.629, 18.776], [8.086, 1.114, 19.066], [10.294, 2.551, 18.542], [6.595, 1.513, 16.806], [1.667, 3.667, 18.445], [6.64, 2.352, 20.699], [1.29, 5.18, 17.2], [1.385, 2.299, 22.642], [4.756, 4.228, 15.632], [3.14, 3.595, 22.281], [8.655, 8.951, 18.497], [6.641, 3.602, 22.286], [6.068, 2.987, 13.587], [4.894, 9.994, 22.702], [6.813, 3.119, 15.388], [10.138, 7.595, 20.684], [2.999, 7.807, 18.504], [10.168, 3.884, 16.933], [1.521, 1.204, 19.023], [9.932, 3.269, 14.136], [3.201, 2.255, 18.53], [6.644, 10.322, 20.888], [8.397, 10.0, 22.7], [8.502, 5.064, 17.297], [3.144, 5.066, 20.89], [1.332, 6.346, 19.058], [6.573, 2.523, 18.638], [10.141, 10.321, 20.878], [9.968, 1.128, 17.301], [3.139, 2.345, 20.694], [10.132, 6.43, 16.999], [4.894, 0.936, 21.18], [10.144, 8.849, 22.268], [1.392, 0.933, 21.167], [10.133, 2.349, 20.688], [4.911, 1.251, 19.052], [8.385, 6.403, 19.009], [1.204, 8.757, 18.1], [8.392, 2.307, 22.651], [4.894, 6.184, 21.178], [0.832, 3.72, 12.804], [3.146, 8.847, 22.272], [6.654, 7.6, 20.693], [3.148, 7.593, 20.689], [3.146, 10.318, 20.881], [4.888, 4.746, 22.71], [3.138, 6.228, 17.115], [6.538, 9.307, 17.242], [1.394, 7.552, 22.637], [0.028, 1.274, 14.164], [10.19, 7.668, 18.611], [6.822, 7.815, 18.494], [8.404, 7.556, 22.65], [6.643, 5.073, 20.896], [6.677, 4.049, 17.232], [8.392, 0.94, 21.173], [1.393, 6.18, 21.171], [5.004, 5.344, 17.375], [4.887, 2.302, 22.655], [8.32, 4.447, 15.232], [4.899, 7.553, 22.648], [8.394, 4.75, 22.706], [10.143, 5.067, 20.886], [4.955, 6.78, 18.96], [6.649, 8.85, 22.278], [10.14, 3.596, 22.277], [1.395, 9.994, 22.692], [1.772, 4.313, 15.445], [3.368, 3.619, 13.328], [9.178, 9.883, 15.606], [4.633, 3.798, 18.593], [2.717, 9.438, 14.601], [4.824, 10.167, 15.791], [3.255, 3.471, 15.085], [1.33, 10.404, 16.32], [3.705, 9.277, 17.576], [7.046, 3.395, 12.218]]}, "structure_after_r2SCAN": {"cell_angstrom": [10.5, 10.5, 28.0], "elements": "Si O Si O O O O O O Si O O O O Si Si O Si O Si O O O O Si O Si Si O O Si O O Si Si Si O O O Si O Si O O O Si Si Si Si O O O O O O O O O O O Si Si O O Si O O Si O O O O O O O Hf Hf O O Hf O O O Hf O O Hf O Hf O O Hf O Hf O O Hf Hf O O Hf O O Hf O O O O Hf Hf Hf O O O O O Hf O Hf O O O O O O O O Hf Hf O O O Hf Hf Hf O O O O O O Hf Hf O O O O O O Sr Ge Sr O Ge", "tags": "0001010000110101000111100111100111110110010100100001100100011101111000111121211111212121212121111122121121212222111221222221121112212212122212221111111111", "positions_angstrom": [[9.522, 5.212, 6.512], [1.116, 10.161, 7.723], [8.882, 2.516, 6.506], [1.999, 9.93, 11.929], [2.77, 6.05, 5.68], [9.507, 6.188, 12.413], [8.828, 3.955, 5.729], [6.67, 3.954, 9.079], [2.35, 8.626, 5.798], [1.227, 9.735, 6.133], [9.286, 8.777, 12.281], [7.025, 5.259, 11.729], [7.623, 1.512, 6.239], [4.604, 8.322, 10.164], [9.323, 7.994, 6.452], [3.398, 4.447, 9.301], [2.025, 3.406, 5.418], [4.542, 7.228, 8.963], [2.175, 1.933, 7.468], [2.92, 0.58, 11.275], [8.572, 3.268, 12.591], [0.128, 1.23, 9.297], [2.447, 2.003, 11.807], [5.944, 7.46, 8.144], [6.15, 8.318, 6.764], [4.47, 0.14, 11.544], [-0.088, 7.572, 12.156], [9.78, 7.797, 9.551], [2.795, 0.574, 9.663], [8.635, 5.38, 7.88], [1.447, 2.0, 6.011], [8.372, 0.437, 10.798], [6.318, 2.356, 10.982], [8.066, 9.848, 11.986], [8.488, 5.749, 11.182], [2.168, 3.589, 12.024], [1.71, 0.561, 5.29], [4.254, 3.095, 9.49], [6.584, 9.121, 11.838], [3.375, 7.465, 6.248], [9.518, 6.581, 5.67], [8.999, 0.9, 14.409], [7.717, 8.217, 6.345], [4.315, 5.759, 9.577], [3.365, 7.484, 7.874], [2.111, 4.739, 6.394], [2.462, 8.93, 13.15], [8.258, 4.146, 8.855], [6.875, 0.624, 7.405], [3.033, 4.495, 7.689], [9.944, 7.774, 7.958], [8.208, 2.221, 15.002], [3.141, 2.624, 16.087], [5.924, 9.937, 6.857], [8.842, 2.826, 8.104], [9.902, 9.357, 9.772], [4.935, 7.755, 5.793], [0.576, 4.932, 6.892], [10.242, 9.147, 5.764], [0.431, 7.307, 10.606], [9.265, 0.264, 9.433], [5.79, 2.675, 9.49], [5.98, 1.523, 8.397], [1.214, 7.81, 13.105], [4.962, 9.067, 11.56], [8.995, 4.491, 10.252], [8.439, 7.04, 10.151], [1.67, 0.915, 8.621], [10.326, 1.927, 6.134], [8.086, 10.448, 8.25], [2.328, 4.33, 10.546], [3.989, 8.376, 12.701], [8.0, 0.285, 13.301], [6.627, 7.131, 16.774], [1.288, 5.459, 22.497], [8.086, 0.728, 17.147], [8.294, 6.904, 20.967], [8.425, 4.324, 18.531], [7.999, 1.825, 18.868], [10.22, 3.227, 18.316], [6.422, 2.148, 16.704], [1.59, 4.354, 18.2], [6.536, 3.069, 20.491], [1.209, 5.864, 16.952], [1.282, 3.016, 22.434], [4.697, 4.81, 15.403], [3.037, 4.312, 22.073], [8.536, 9.634, 18.355], [6.538, 4.318, 22.077], [5.909, 3.189, 13.507], [4.791, 10.71, 22.494], [6.679, 3.616, 15.256], [10.035, 8.311, 20.476], [2.901, 8.466, 18.302], [10.106, 4.53, 16.668], [1.417, 1.903, 18.827], [9.796, 3.631, 14.017], [3.099, 2.934, 18.334], [6.541, 11.038, 20.68], [8.294, 10.716, 22.491], [8.417, 5.699, 17.042], [3.041, 5.782, 20.682], [1.22, 7.02, 18.837], [6.453, 3.226, 18.457], [10.038, 11.038, 20.67], [9.889, 1.791, 17.104], [3.036, 3.061, 20.486], [10.028, 7.084, 16.772], [4.792, 1.653, 20.971], [10.041, 9.565, 22.06], [1.289, 1.65, 20.959], [10.03, 3.065, 20.48], [4.808, 1.956, 18.876], [8.282, 7.067, 18.781], [1.104, 9.417, 17.911], [8.29, 3.023, 22.443], [4.792, 6.901, 20.97], [0.757, 3.915, 12.713], [3.043, 9.564, 22.064], [6.552, 8.317, 20.485], [3.045, 8.31, 20.481], [3.043, 11.034, 20.673], [4.785, 5.462, 22.502], [3.052, 6.912, 16.885], [6.458, 9.951, 17.013], [1.291, 8.268, 22.429], [-0.092, 1.652, 14.086], [10.074, 8.337, 18.388], [6.729, 8.464, 18.27], [8.301, 8.273, 22.442], [6.54, 5.789, 20.688], [6.579, 4.708, 17.019], [8.289, 1.657, 20.965], [1.29, 6.896, 20.963], [4.909, 6.015, 17.12], [4.784, 3.019, 22.447], [8.221, 4.856, 15.001], [4.796, 8.269, 22.44], [8.29, 5.467, 22.498], [10.04, 5.783, 20.677], [4.867, 7.429, 18.74], [6.546, 9.566, 22.07], [10.037, 4.313, 22.069], [1.292, 10.71, 22.484], [1.782, 4.966, 15.252], [3.299, 3.959, 13.158], [9.155, 10.32, 15.591], [4.523, 4.485, 18.353], [2.631, 9.696, 14.534], [4.715, 10.772, 15.602], [3.194, 4.025, 14.905], [1.247, 11.002, 16.119], [3.621, 9.96, 17.437], [6.908, 3.518, 12.138]]}, "run_times": ["melt and quench of 2 cells with the learned potential PET-MAD, 64 runs (154 atoms): 1,842 to 5,367 s each on 4 vCPUs (AMD EPYC, Intel Xeon).", "r²SCAN relaxation, 128 runs (154 atoms): 109 to 813 s each on 16 vCPUs (AMD EPYC, Intel Xeon).", "HSE06 single point, 4 runs (154 atoms): 447 to 645 s each on 16 vCPUs (AMD EPYC)."]}